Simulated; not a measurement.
{"formula": "U2Ir2In", "space_group": "P4/mbm", "property": "orbital make-up of the electronic states", "method": {"name": "r²SCAN, with Löwdin's projections of the states", "program": "our DFT code", "known_error": "In our tests on 61 crystals, our DFT code and VASP agreed within 0.05 eV on a centre and 1 point on a share nine times in ten, but another choice of orbitals often changes a share by 10 to 60% of itself, and typically moves a centre by 0.1 eV, or by 0.3 for an early metal's d and 0.7 for a metal's p."}, "notes": ["Our DFT code projects the states on free atoms' orbitals, made orthogonal by Löwdin's method, and our own script averages over energy, so counts and shares are approximate.", "A shell's centre is the mean energy of the middle 80% of its filled states, over all its element's atoms, and its marks are the means around their 10% and 90% points. Its count includes its share of the bonds, so a formally empty shell has one too.", "Energies are from the Fermi level, and states are counted down to −12 eV, or −17 for U 6d, In 5s and In 5p. A shell may have gaps between its marks, so its centre is a mean and needn't be a level. Weight in a distant band can pull a mark far out, and the centre too.", "In reality the 5f states of U are much changed by spin–orbit coupling and by correlation, which are left out, so their figures are only a rough guide.", "Densities of states are of both spins, and are converged to about 5%, except beside narrow peaks and in dips. Those at the Fermi level are averaged over about 0.1 eV, so beside a steep edge they take in its tail.", "The rest of the states lies in shells that aren't named, such as most elements' outer s, or in no orbital, as between the atoms. Most metals' empty p shells aren't projected on, so their neighbours' counts and shares take in part of that weight.", "The d shell of U is wide enough to take in part of the neighbours' states, so its weight in the filled states and at the Fermi level can be too high.", "These states are calculated without spin–orbit coupling, which would split In 5p and Ir 5d.", "The remaining notes are on the crystal's structure and ground state.", "A partly filled 5f shell has several states in r²SCAN, and a calculation can end in one that is up to 0.1 eV per atom above the lowest, with another gap and another ranking of the magnetic orders. In our tests, r²SCAN's volumes for metals with moments on uranium ran from 4% too small to 7% too large.", "DFT can miss strong correlation in the 5f bands of uranium, so the real states at the Fermi level may be quite different.", "r²SCAN can give a metal moments that are too large, or that the real one lacks, and can choose the wrong order."], "caution": "The crystal's structure or ground state is in some doubt; see the notes after the results.", "values": {"filled_shells": {"U 6d": {"electrons_per_atom": 2.8, "centre_eV": -3.23, "lower_mark_eV": -5.7, "upper_mark_eV": -0.6}, "U 5f": {"electrons_per_atom": 2.9, "centre_eV": -0.96, "lower_mark_eV": -3.1, "upper_mark_eV": -0.2}, "Ir 5d": {"electrons_per_atom": 7.8, "centre_eV": -3.12, "lower_mark_eV": -4.5, "upper_mark_eV": -1.7}, "In 5s": {"electrons_per_atom": 1.1, "centre_eV": -5.83, "lower_mark_eV": -7.4, "upper_mark_eV": -1.5}, "In 5p": {"electrons_per_atom": 1.9, "centre_eV": -2.67, "lower_mark_eV": -5.2, "upper_mark_eV": -0.5}}, "states_at_the_fermi_level_per_eV_per_atom": 1.0, "mean_states_per_eV_per_atom_in_ranges_from_the_fermi_level": {"−1.5 to 0 eV": 0.97, "−0.3 to 0 eV": 1.1, "0 to 0.3 eV": 1.26, "0 to 1.5 eV": 1.64}, "shares_at_the_fermi_level_percent": {"U 5f": 63, "U 6d": 17, "Ir 5d": 10, "In 5p": 4, "In 5s": 1, "the rest": 5}, "states_at_the_fermi_level_per_eV_per_atom_of_its_element": {"U 6d": 0.42, "U 5f": 1.56, "Ir 5d": 0.25, "In 5s": 0.031, "In 5p": 0.22}}, "structure": {"cell": {"a": 7.664, "c": 3.604}, "sites": [["U", "4g", 0.1661, 0.6661, 0], ["Ir", "4h", 0.3619, 0.8619, 0.5], ["In", "2b", 0, 0, 0.5]], "relaxed_in": "r²SCAN", "starting_structure": "a calculated one from the Materials Project"}, "ground_state": {"method": "r²SCAN", "program": "our DFT code", "energy_above_hull_meV_per_atom": 0, "magnetic_order": "antiferromagnetic", "kind_of_order_is_decided_in_this_method": false}, "notes_on_the_results": {"notes": ["Within 1.5 eV of the Fermi level the density of states, per eV and atom and averaged over about 0.1 eV, is highest (3.15) at the upper end of that range. Within 1.5 eV of the Fermi level it is lowest (0.25) at −1.30 eV.", "The remaining notes are on the crystal's structure and ground state.", "The ground state's moments on uranium are the spins alone, without the orbital moments that spin–orbit coupling brings. The real moments on uranium, and their order, may be quite different, and in many such metals they vanish.", "The magnetic order is undecided, since the lowest states are too close to rank with confidence.", "In its magnetic order, a distortion shifts atoms by up to 0.01 Å, which is averaged out in the structure that is given."]}, "run_times": {"this_property": ["Our DFT code, r²SCAN single point with density of states (20 atoms, 6×6×6 k-mesh, 11×11×11 k-mesh for the density of states, spin-polarised): 4.2 min on 16 vCPUs (AMD EPYC)."]}}